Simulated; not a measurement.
{"formula": "BaPt2In2", "space_group": "C2/c", "property": "optical response and colour of a metal", "method": {"name": "r²SCAN", "program": "dft", "known_error": "In our tests on 21 metals, its reflectance near 633 nm missed the measured one by 4 percentage points in the median, but by 19 to 28 in copper, TiN and AuAl₂, and in an earlier test by 38 in VN."}, "notes": ["The spectrum is that of independent particles, without local fields or spin–orbit coupling. The free electrons' damping isn't calculated, but taken as 0.1 eV. The transitions between bands are smeared by 0.1 eV, and their lifetimes, which would smooth peaks and dips, are left out.", "A reflectance is a flat surface's at normal incidence, and the colour is that of its mirror reflection in daylight. They and ε are means over polarisations. The film is free-standing and has that mean ε, and the sunlight is AM1.5G. The sphere is far smaller than the wavelength, and a value for a range is a mean over photon energy.", "The lowest plasmon is taken as the first energy at which ε₁ rises through zero with an ε₂ under 2, or under 5 if that zero is sharp. The strongest peak of energy loss can lie far higher. Over 8 eV ε₁ often grazes zero, so the plasmon can be many eV wide, and another zero could have counted. Its energy hasn't been tested against measurement."], "structure": {"cell": {"a": 12.511, "b": 6.193, "c": 8.335, "beta": 127}, "sites": [["Ba", "4e", 0, 0.137, 0.25], ["Pt", "8f", 0.0784, 0.3683, 0.9643], ["In", "8f", 0.2004, 0.3619, 0.7818]], "relaxed_in": "r²SCAN", "starting_structure": "a guess, made by putting other elements into another crystal's structure, and relaxing or resizing it with learned potentials"}, "values": {"unscreened_plasma_energy_of_free_electrons_eV": 3.72, "least_unscreened_plasma_energy_over_polarisations_eV": 3.06, "polarisation_of_plasmon_and_onset": "in the direction in which the crystal conducts best", "lowest_plasmon_eV": 10.36, "interband_onset_eV": null, "reflectance_percent": {"450 nm": 39, "550 nm": 52, "633 nm": 59, "650 nm": 60}, "permittivity_at_633_nm": {"ε1": -6.7, "ε2": 13}, "interband_ε2": {"0.5 eV": 51, "0.75 eV": 40, "1 eV": 28, "1.25 eV": 25, "1.5 eV": 22, "2 eV": 12, "3 eV": 9.0, "5 eV": 4.3}, "plasmonic_quality_−ε1/ε2_at_633_nm": 0.52, "colour_CIELAB": {"L*": 77, "a*": 3, "b*": 13, "C*": 13}, "sunlight_absorbed_by_an_opaque_piece_percent": 42, "daylight_through_a_10_nm_film_percent": 39, "width_of_hyperbolic_range_eV": 0.0, "absorption_of_a_small_sphere_in_water_um2_per_um3": {"400 to 700 nm": 24, "700 to 1350 nm": 6.1}, "mean_interband_ε2_from_800_to_2500_nm": 32}, "ground_state": {"method": "r²SCAN", "program": "dft", "energy_above_hull_meV_per_atom": 9, "magnetic_order": "none"}, "notes_on_the_results": {"notes": ["The free electrons' plasma energy is 3.72 eV (4.4 at 53° from a, 3.5 at 16° from c and 3.1 along b). The plasmon is given for light polarised in the direction in which the crystal conducts best. With the transitions between bands, the lowest plasmon lies at 10.36 eV, where that polarisation's ε₁ rises through zero and ε₂, with the free electrons' part, is 1.3.", "For light polarised in the direction in which the crystal conducts best, the ε₂ of the transitions between bands is already over 1 at 0.3 eV, the lowest energy that is looked at, so no onset is given. A clear window, in which it stays under 1 just above the plasmon, is looked for only where the plasmon lies under 5 eV.", "At 633 nm, by axis, ε is −12 + 13i at 62° from c, −5.2 + 10i along b and −3.4 + 15i at 25° from a. Depending on the polarisation, the reflectance runs from 54 to 68%, a contrast of 14 points.", "The absorption of a small sphere of it in water has no strong, clear peak between 0.5 and 5 eV, but rises to 82 μm² per μm³ by 5 eV. The sphere's plasmon needs ε₁ near −3.5 and a small ε₂.", "From 4.44 eV to 6.74 eV, ε₁ is negative for one polarisation and positive for another, and that is the widest of several such stretches. But to count as hyperbolic it has to be larger in size than ε₂ in both, and no such range is 0.05 eV wide. Within that stretch it comes nearest at 5.20 eV, where ε is −1.3 + 4.3i at 22° from a and 1.4 + 4.9i along b.", "The remaining notes are on the crystal's structure and ground state.", "Another structure of this formula, one from the Materials Project in space group I4/mmm, lies 7 meV per atom below the crystal."]}, "run_times": {"this_property": ["r²SCAN single point with independent-particle optics (10 atoms, 288 k-points, 144-point k-mesh for the optics, 175 bands, k·p interpolation between the k-points): 60 s on 16 vCPUs (Intel Xeon)."]}}